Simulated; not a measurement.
{"formula": "CaAlPO", "space_group": "Pmc2_1", "property": "large polarons", "method": {"name": "r²SCAN, by Fröhlich's model and Feynman's solution of it, from the band masses, the Born charges and the vibrations at Γ", "program": "dft", "known_error": "In our tests on six simple semiconductors and halides, the electrons' coupling lay within 20% of the value that follows from measurements in five (listed by Devreese, arXiv:cond-mat/0004497) and was half of it in CuCl (whose measured phonon we took from memory), and holes, edges of d or f bands and compounds of Pb, Bi or Po weren't tested."}, "notes": ["Masses are in electron masses, at the polar phonons' energy from each band edge, and α is the Fröhlich coupling. The model leaves out short-range forces, which can trap a carrier whatever its α.", "Here k is in the reciprocal vectors of the cell that is given.", "The remaining notes are on the crystal's structure and ground state.", "The gap in r²SCAN is typically 20 to 30% too narrow, by our tests."], "caution": "Some of these results are doubtful; see the notes after them.", "values": {"electron_frohlich_coupling": 0.949, "electron_polaron_binding_meV": 54, "electron_polaron_mass_m_e": 0.39, "hole_frohlich_coupling": 1.72, "hole_polaron_binding_meV": 99, "hole_polaron_mass_m_e": 1.7, "mean_longitudinal_polar_phonon_meV": 57}, "structure": {"cell": {"a": 3.979, "b": 6.786, "c": 5.634}, "sites": [["Ca", "2a", 0, 0.2122, 0], ["Al", "2b", 0.5, 0.3822, 0.4027], ["P", "2a", 0, 0.2164, 0.5012], ["O", "2b", 0.5, 0.3919, 0.0744]], "relaxed_in": "r²SCAN", "starting_structure": "a calculated one from the Open Quantum Materials Database"}, "ground_state": {"method": "r²SCAN", "program": "dft", "energy_above_hull_meV_per_atom": 69, "magnetic_order": "none"}, "notes_on_the_results": {"notes": ["ε∞ is 4.98 and ε₀ is 9.47, and 1/ε∞ − 1/ε₀, as a mean over directions, is 0.0951. The longitudinal polar modes that screen most lie between 30 and 88 meV.", "Electrons, at Γ: the conductivity mass is 0.32, and α uses ⟨√m⟩² = 0.39. Summed over the polar modes, α is 0.95, and with a mean phonon of 56 meV the length √(ħ/2mω) is 13.2 Å. The polaron is bound by 53.8 meV, and its mass is 0.39. With the band's anisotropy, the coupling adds to the polaron's mass, to first order, as α = 1.20 would in a round band. By direction and band, the masses run from about 0.14 to 0.88 or more, so one mass stands for them only roughly.", "Holes, at a point near k = (0.5, 0.13, 0): the conductivity mass is 1.2, and α uses ⟨√m⟩² = 1.3. Summed over the polar modes, α is 1.72, and with a mean phonon of 56 meV the length √(ħ/2mω) is 7.3 Å. The polaron is bound by 98.7 meV, and its mass is 1.7. With the band's anisotropy, the coupling adds to the polaron's mass, to first order, as α = 2.03 would in a round band. By direction and band, the masses run from about 0.56 to 3.2 or more, so one mass stands for them only roughly.", "Each band within 0.12 eV of an edge is calculated out to 0.4 Å⁻¹ from it, and interpolated smoothly between the calculated directions. The conductivity mass is from the carriers' mean squared speed in those bands, by Boltzmann's weights. Their kT is set to two fifths of the phonons' energy, so that a parabolic band's current would be carried at that energy.", "For the coupling and the range of masses, a band is taken as a parabola in each direction, which understates α and the polaron's mass where it flattens further out. Where it doesn't reach the phonons' energy, the parabola is fitted where it comes nearest to that, and is rough. In the coupling, a split-off band counts by its Boltzmann factor at 300 K, or is left out if it's over 0.04 eV away and flat in some direction. A polaron's mass is the conductivity mass times the factor that Feynman's whole solution gives for the ellipsoid that best fits its band.", "In this method a strain lowers the structure's energy, so it is mechanically unstable, and these values are for it undistorted."]}, "run_times": {"this_property": ["r²SCAN DFPT Γ-point phonons, permittivity and Born charges with their ground state (8 atoms, 90 k-points, 420-point k-mesh for the density and further k-points of its own for the field's response): 27 s on 16 vCPUs (Intel Xeon).", "r²SCAN single point with band energies, 5 runs (8 atoms, 60 k-points): from 5 s (bands at 1 k-point) to 10 s (bands at 99 k-points) on 4 vCPUs (Intel Xeon), summing to 39 s.", "Together these used 9.8 vCPU-minutes."]}}